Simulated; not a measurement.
{"material": "amorphous Sb₅₁Ge₁₁Te₃₈", "family": "selector and phase-change alloys", "design": {"base": "Sb", "second": "Ge", "second_percent": 11, "third": "Te", "third_percent": 38, "fourth": null, "fourth_percent": 0}, "nominal_atomic_percent": {"Ge": 11.0, "Sb": 51.0, "Te": 38.0}, "method": "A learned potential (a NEP) cooled 6 melts of about 100 atoms (starting temperature 1200 K) at 0.7 to 2.1 K/ps, under 0.3 GPa, and another, PET-MAD, annealed them. r²SCAN+rVV10 then relaxed each glass's atoms and volume at 0 K. The melts were cooled under a load, which was chosen to bring six trial glasses near their measured densities. So fast a quench leaves more disorder than a real glass has, and the composition may really crystallise or unmix. The cells were relaxed in r²SCAN+rVV10 at one k-point, without spin, first by VASP and then more tightly by our DFT code, which moved a cell's atoms by up to 1.03 Å. The density, the neighbours, the spectrum and HSE06's levels are our DFT code's, of the cells as it left them. The moduli, the formation energy and any dielectric constant are VASP's, of the cells as VASP had left them. A cell counts as relaxed if no force is over 0.15 eV/Å. A learned potential proposes how the ions follow a strain or a field, and directions in which it slides are pinned. That can leave one cell's modulus a fifth too high. The moduli are Voigt's averages, an upper bound. Neighbours are counted within 0.4 Å of the sum of their covalent radii but not across four-membered rings, and their means are over the atoms. The mean bond length averages each kind of bond's median. The formation energy is from the elements' crystals and molecules, whose runs had their own cutoff and k-meshes, with no correction. The electrons' responses are plain r²SCAN's. The spectrum is our DFT code's, of independent electrons on a 2×2×2 mesh, with the empty bands raised by HSE06's shift. Tauc's line is fitted where α is 100,000 to 400,000 per cm. The index is at 1550 nm, from that spectrum alone. The index leaves out the defects' absorption, below the Tauc gap or under 0.25 eV in r²SCAN. A nearly gapless cell's index can be a fifth from the others'. The gap between a cell's HSE06 levels is left out where its gap at Γ in r²SCAN+rVV10 is under 0.25 eV, as such a cell may have a lower state with spin. In plain r²SCAN the mean gap of the cells whose HSE06 gaps are given is 0.41 eV at Γ, but 0.11 eV on the spectrum's mesh, so a gap at Γ can overstate a cell's band gap.", "check_against_measurements": {"summary": "Against measurements on chalcogenide films and glasses, this method's mean error, and its root-mean-square error in a change, were: density 3% low and 4% (32 cases, and 1 with no value); Young's modulus 14% low and 20% (32 cases); index 7% high and 11% (18 cases); dielectric constant κ 4% high and 24% (8 cases, and 2 with no value); Tauc gap 22% low and 29% (27 cases). Over amorphous materials of all sorts, they were 1% high and 2% for 50 bond lengths, and 1% high and 13% for 53 coordination numbers. Between like materials the Tauc gap did no better than predicting no change. There were too few cases to judge dielectric constant κ. No formation energy or thermal conductivity was compared. The check didn't have our DFT code's relaxation, spectra and levels, so the errors with those are untested.", "properties": {"density": {"bar": "met", "least_change_taken_as_resolved": "10%"}, "Young's modulus": {"bar": "missed, with an error in a change of 20%, against a bar of 13% and 44% for predicting no change", "least_change_taken_as_resolved": "22%"}, "refractive index": {"bar": "missed, with an error in a change of 11%, against a bar of 3.5% and 22% for predicting no change", "least_change_taken_as_resolved": "13%"}, "mean bond length": {"bar": "missed, with an error in a change of 2.7% among films, against a bar of 2% and 22% for predicting no change", "least_change_taken_as_resolved": "4%"}, "mean coordination number": {"bar": "missed, with an error in a change of 13% (15% among films), against a bar of 10% and 69% for predicting no change", "least_change_taken_as_resolved": "17%"}}, "failed": {"Tauc gap, between like materials": "an error in a change of 29%, against a bar of 9% and 24% for predicting no change"}}, "density_g_per_cm3": {"mean": 5.963, "standard_error": 0.042, "cells": 6}, "youngs_modulus_gpa": null, "refractive_index": {"mean": 5.707, "standard_error": 0.139, "cells": 6}, "tauc_gap_ev": {"mean": 0.292, "standard_error": 0.057, "cells": 6}, "mean_coordination": {"mean": 2.877, "standard_error": 0.025, "cells": 6}, "mean_bond_length_angstrom": {"mean": 2.848, "standard_error": 0.008, "cells": 6}, "formation_energy_ev_per_atom": {"mean": 0.063, "standard_error": 0.002, "cells": 6}, "reuss_lower_bound_on_youngs_modulus_gpa": null, "neighbours": {"Ge": {"Ge": {"number": 0.152, "median_distance_angstrom": 2.509}, "Sb": {"number": 1.197, "median_distance_angstrom": 2.721}, "Te": {"number": 2.273, "median_distance_angstrom": 2.697}}, "Sb": {"Ge": {"number": 0.258, "median_distance_angstrom": 2.721}, "Sb": {"number": 1.758, "median_distance_angstrom": 2.912}, "Te": {"number": 1.17, "median_distance_angstrom": 2.896}}, "Te": {"Ge": {"number": 0.658, "median_distance_angstrom": 2.697}, "Sb": {"number": 1.57, "median_distance_angstrom": 2.896}}}, "spectrum": {"note": "Near and below the gap it includes the defect states that so fast a quench leaves. There one cell's transition can dominate, and so coarse a mesh can exaggerate it. Points that those lowest transitions dominate are left out.", "photon_energy_ev": [0.8, 1.3, 1.8, 2.3, 2.8, 3.3], "epsilon_2": [16.542, 22.646, 25.074, 25.084, 22.04, 18.148]}, "each_cells_hse06_gap_between_levels_at_gamma_ev": [0.605, 0.54, 0.491, 0.595, 0.612, null], "hse06_shift_of_the_spectrum_ev": 0.204, "each_cells_refractive_index": [5.56, 5.982, 6.133, 5.422, 5.9, 5.26], "notes_on_the_results": {"why_null": "Values of youngs_modulus_gpa and reuss_lower_bound_on_youngs_modulus_gpa that aren't known to be sound are left out.", "remarks": ["2 of the 6 melts showed Bragg peaks at first, and ended amorphous only when cooled again, faster.", "Cell 1 gave no response to a field. The electrons didn't reach self-consistency.", "Cell 2 gave no response to a field. As VASP had left it, its gap in r²SCAN is under 0.25 eV, which is too narrow for a finite field.", "Cell 3 gave no response to a field. As VASP had left it, its gap in r²SCAN is under 0.25 eV, which is too narrow for a finite field.", "Cell 4 gave no response to a field. The electrons didn't reach self-consistency.", "HSE06's highest filled and lowest empty levels at Γ may be a defect's.", "HSE06's shift is how much further apart it puts the six levels on each side of the gap, on average, than r²SCAN does.", "Tauc's line is fitted to the cells' mean r²SCAN spectrum of independent electrons, raised by HSE06's shift, where α is 100,000 to 400,000 cm⁻¹.", "The cells that have a spectrum have a mean density of 5.963 g/cm³.", "These cells' mean spectrum absorbs at the index's wavelength (α is about 100,000 cm⁻¹), so that figure is the real part."]}, "run_times": ["melt and quench on a learned NEP in LAMMPS, and an anneal on PET-MAD-S 1.6, 6 runs (98 to 102 atoms): 684 to 1,430 s each on 4 vCPUs (AMD EPYC, Intel Xeon).", "r²SCAN+rVV10 relaxation in our DFT code, 6 runs (98 to 102 atoms): 58 to 581 s each on 8 vCPUs (AMD EPYC, Intel Xeon).", "r²SCAN optical spectrum and HSE06 levels in our DFT code, 6 runs (98 to 102 atoms): 117 to 265 s each on 16 vCPUs (AMD EPYC, Intel Xeon)."]}